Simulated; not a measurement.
{"formula": "BaGd2PdO5", "space_group": "P4/mbm", "property": "electric field gradients and quadrupole couplings", "method": {"name": "r²SCAN", "program": "dft", "known_error": "In our tests on 74 crystals, none a known magnet or with a U, 83 quadrupole couplings lay typically 10% from the measured ones, but small ones can be far off, and in four salts with nearly degenerate d orbitals Fe's Mössbauer splittings were mostly 1.6 to 3 times too large."}, "notes": ["The gradients are for atoms at rest. Vzz is the tensor's principal value of largest size. A coupling is the size of eQVzz/h, for the isotope's tabulated quadrupole moment Q (Stone, IAEA, INDC(NDS)-0833, 2021). A site's number counts its element's sites in the structure's order.", "Spin–orbit coupling is left out, which can move the gradients at and beside Gd. In our tests it moved some heavy elements' by next to nothing, and Bi's in Bi₂Se₃ by over half.", "The gradient at Gd is less sure than the known error says: in our tests on three metals, Gd's was 0.4 to 1.6 times the measured one.", "The gradients are those of the magnetic state, whose order, uneven filling of the orbitals or slight distortion can give a site a gradient or an asymmetry that the structure's symmetry forbids. Where it makes a site's atoms differ, the largest is given. An NQR line leaves out the hyperfine field of that order, which would split it.", "The remaining notes are on the crystal's structure and ground state.", "The gap in r²SCAN is typically 20 to 30% too narrow, by our tests.", "r²SCAN can choose the wrong magnetic order, or give one to a crystal that really has none."], "structure": {"cell": {"a": 6.608, "c": 5.882}, "sites": [["Ba", "2a", 0, 0, 0], ["Gd", "4h", 0.1736, 0.6736, 0.5], ["Pd", "2d", 0, 0.5, 0], ["O", "2b", 0, 0, 0.5], ["O", "8k", 0.3586, 0.8586, 0.2548]], "relaxed_in": "r²SCAN", "starting_structure": "a measured one from the Crystallography Open Database"}, "values": {"sites": {"Ba": {"Vzz_1e21_V_per_m2": -7.37, "asymmetry": 0.0, "isotope": "137Ba", "quadrupole_coupling_size_MHz": 42.0, "highest_NQR_line_MHz": 21.0}, "Gd": {"Vzz_1e21_V_per_m2": 10.2, "asymmetry": 0.12, "isotope": "155Gd", "quadrupole_coupling_size_MHz": 314, "highest_NQR_line_MHz": 157}, "Pd": {"Vzz_1e21_V_per_m2": null}, "O1": {"Vzz_1e21_V_per_m2": -0.93, "asymmetry": 0.0, "Vzz_axis": "along c", "isotope": "17O", "quadrupole_coupling_size_MHz": 0.578, "highest_NQR_line_MHz": 0.173}, "O2": {"Vzz_1e21_V_per_m2": 7.37, "asymmetry": 0.08, "Vzz_axis": "towards a neighbouring Pd", "isotope": "17O", "quadrupole_coupling_size_MHz": 4.56, "highest_NQR_line_MHz": 1.37}}}, "ground_state": {"method": "r²SCAN", "program": "dft", "energy_above_hull_meV_per_atom": 0, "magnetic_order": "antiferromagnetic"}, "notes_on_the_results": {"notes": ["In 10²¹ V/m², Vzz comes out as +4.25 (asymmetry 0.32) at Pd. That isn't given as a value, since it's what is left of large parts that cancel, on which our codes have disagreed.", "By Löwdin's projections, O1's p orbital along the axis of Vzz holds 1.69 electrons, and the two across it 1.65 each on average; O2's p orbital along the axis of Vzz holds 1.53 electrons, and the two across it 1.72 each on average. These counts move charge from anions to cations, so they compare only between sites with like neighbours, and to about 0.03 electron. In our tests an imbalance of under 0.2 electron followed the gradient poorly."]}, "run_times": {"this_property": ["r²SCAN single point with electric field gradients (18 atoms, 144 k-points, spin-polarised): 27 s on 16 vCPUs (AMD EPYC).", "r²SCAN single point (18 atoms, 144 k-points, spin-polarised): 40 s on 16 vCPUs (AMD EPYC).", "Together these used 18 vCPU-minutes."]}}